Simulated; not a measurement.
{"formula": "YGa2", "space_group": "I4_1/amd", "property": "orbital make-up of the electronic states", "method": {"name": "r²SCAN, with Löwdin's projections of the states", "program": "our DFT code", "known_error": "In our tests on 61 crystals, our DFT code and VASP agreed within 0.05 eV on a centre and 1 point on a share nine times in ten, but another choice of orbitals often changes a share by 10 to 60% of itself, and typically moves a centre by 0.1 eV, or by 0.3 for an early metal's d and 0.7 for a metal's p."}, "notes": ["Our DFT code projects the states on free atoms' orbitals, made orthogonal by Löwdin's method, and our own script averages over energy, so counts and shares are approximate.", "A shell's centre is the mean energy of the middle 80% of its filled states, over all its element's atoms, and its marks are the means around their 10% and 90% points. Its count includes its share of the bonds, so a formally empty shell has one too.", "Energies are from the Fermi level, and states are counted down to −17 eV. A shell may have gaps between its marks, so its centre is a mean and needn't be a level. Weight in a distant band can pull a mark far out, and the centre too.", "Densities of states are of both spins, and are converged to about 5%, except beside narrow peaks and in dips. Those at the Fermi level are averaged over about 0.1 eV, so beside a steep edge they take in its tail.", "The rest of the states lies in shells that aren't named, such as most elements' outer s, or in no orbital, as between the atoms. Most metals' empty p shells aren't projected on, so their neighbours' counts and shares take in part of that weight.", "The d shell of Y is wide enough to take in part of the neighbours' states, so its weight in the filled states and at the Fermi level can be too high."], "caution": "The crystal's structure or ground state is in some doubt; see the notes after the results.", "values": {"filled_shells": {"Y 4d": {"electrons_per_atom": 2.0, "centre_eV": -1.96, "lower_mark_eV": -6.9, "upper_mark_eV": -0.2}, "Ga 4s": {"electrons_per_atom": 0.9, "centre_eV": -7.22, "lower_mark_eV": -9.5, "upper_mark_eV": -3.4}, "Ga 4p": {"electrons_per_atom": 2.4, "centre_eV": -2.83, "lower_mark_eV": -7.4, "upper_mark_eV": -0.7}}, "states_at_the_fermi_level_per_eV_per_atom": 0.43, "mean_states_per_eV_per_atom_in_ranges_from_the_fermi_level": {"−1.5 to 0 eV": 0.55, "−0.3 to 0 eV": 0.47, "0 to 0.3 eV": 0.39, "0 to 1.5 eV": 0.23}, "shares_at_the_fermi_level_percent": {"Y 4d": 59, "Ga 4p": 37, "Ga 4s": 2, "the rest": 2}, "states_at_the_fermi_level_per_eV_per_atom_of_its_element": {"Y 4d": 0.77, "Ga 4s": 0.013, "Ga 4p": 0.24}}, "structure": {"origin_choice": 2, "cell": {"a": 4.147, "c": 14.554}, "sites": [["Y", "4a", 0, 0.75, 0.125], ["Ga", "8e", 0, 0.25, 0.2923]], "relaxed_in": "r²SCAN", "starting_structure": "a calculated one from the Alexandria database"}, "ground_state": {"method": "r²SCAN", "program": "our DFT code", "energy_above_hull_meV_per_atom": 14, "magnetic_order": "none"}, "notes_on_the_results": {"notes": ["Within 1.5 eV of the Fermi level the density of states, per eV and atom and averaged over about 0.1 eV, is highest (0.66) at −0.60 eV. Within 1.5 eV of the Fermi level it is lowest (0.036) at +1.30 eV.", "The remaining notes are on the crystal's structure and ground state.", "The crystal lies 14 meV per atom above another structure of this formula, a measured one (COD 1523117) in space group P6/mmm."]}, "run_times": {"this_property": ["Our DFT code, r²SCAN single point with density of states (6 atoms, 9×9×9 k-mesh, 17×17×17 k-mesh for the density of states): 11 s on 16 vCPUs (AMD EPYC)."]}}